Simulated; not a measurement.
{"series": "A free film of rutile (P4₂/mnm) SnO2 with (100) faces, 6 layers of cations thick, in a 2×1 cell, at its crystal's own lattice, with both faces ended alike", "what_changes": "the ending", "about": "These values are gathered from the members' own records, and the series may have further members that aren't given here. A pair of members is compared in the methods that have both. The methods disagree on it if two put it in opposite orders, each by more than any stated margin, and it's otherwise too close to tell if one is within that margin. Signs are counted likewise. A percentage is null where the mean size is within the margin. Agreement between methods doesn't show that they're right.", "quantities": [{"quantity": "the mean surface energy of its two faces, against free HF at 0 K, in J/m²", "methods_and_checks": ["Single points, in VASP unless another code is named, on r²SCAN+rVV10 structures that the learned potential PET-MAD searched, at 0 K with static nuclei. One-shot HSE06 is HSE06's energy and levels on r²SCAN+rVV10's orbitals, without self-consistency. It hasn't been checked against measurements. A search with twice the effort, from another seed, found a lower form, by over 0.02 J/m², in 3 of 34 films with an ending or moved ions that keep their phase. The largest gain was 0.09 J/m², or 8% of their mean surface energy. The records give the forms so found, but a film with no such start may have missed as much."], "members": [{"member": "2 × (HF taken up) on each face", "r²SCAN+rVV10": -0.524, "r²SCAN": -0.609, "PBEsol": -0.555, "LDA": -0.716, "one-shot HSE06": -0.518}, {"member": "3 × (HF taken up) on each face", "note": "Some of its molecules are on no cation, and its levels depend on how those are turned, so they aren't compared.", "r²SCAN+rVV10": -0.763, "r²SCAN": -0.813, "PBEsol": -0.789, "LDA": -1.087, "one-shot HSE06": -0.685}], "agreement": {"margin": 0.02, "all methods": {"on_each_member's_sign": {"agree": 2, "disagree": 0}, "on_each_pair's_order": {"agree": 1, "disagree": 0}}, "r²SCAN against r²SCAN+rVV10": {"on_each_member's_sign": {"agree": 2, "disagree": 0}, "on_each_pair's_order": {"agree": 1, "disagree": 0}, "mean_difference": -0.0675, "mean_absolute_difference_as_percent_of_the_mean_size": 10.5, "mean_absolute_difference_in_changes_between_members_as_percent_of_their_mean_size": 14.6}, "PBEsol against r²SCAN+rVV10": {"on_each_member's_sign": {"agree": 2, "disagree": 0}, "on_each_pair's_order": {"agree": 1, "disagree": 0}, "mean_difference": -0.0285, "mean_absolute_difference_as_percent_of_the_mean_size": 4.4, "mean_absolute_difference_in_changes_between_members_as_percent_of_their_mean_size": 2.1}, "LDA against r²SCAN+rVV10": {"on_each_member's_sign": {"agree": 2, "disagree": 0}, "on_each_pair's_order": {"agree": 1, "disagree": 0}, "mean_difference": -0.258, "mean_absolute_difference_as_percent_of_the_mean_size": 40.1, "mean_absolute_difference_in_changes_between_members_as_percent_of_their_mean_size": 55.2}, "one-shot HSE06 against r²SCAN+rVV10": {"on_each_member's_sign": {"agree": 2, "disagree": 0}, "on_each_pair's_order": {"agree": 1, "disagree": 0}, "mean_difference": 0.042, "mean_absolute_difference_as_percent_of_the_mean_size": 6.5, "mean_absolute_difference_in_changes_between_members_as_percent_of_their_mean_size": 30.1}}}, {"quantity": "the film's energy over the compound's usual crystal, against free HF at 0 K, in meV per cation", "methods_and_checks": ["Single points, in VASP unless another code is named, on r²SCAN+rVV10 structures that the learned potential PET-MAD searched, at 0 K with static nuclei. One-shot HSE06 is HSE06's energy and levels on r²SCAN+rVV10's orbitals, without self-consistency. It hasn't been checked against measurements. A search with twice the effort, from another seed, found a lower form, by over 0.02 J/m², in 3 of 34 films with an ending or moved ions that keep their phase. The largest gain was 0.09 J/m², or 8% of their mean surface energy. The records give the forms so found, but a film with no such start may have missed as much."], "members": [{"member": "2 × (HF taken up) on each face", "r²SCAN+rVV10": -165.7, "r²SCAN": -192.5, "PBEsol": -175.4, "LDA": -226.4, "one-shot HSE06": -163.6}, {"member": "3 × (HF taken up) on each face", "note": "Some of its molecules are on no cation, and its levels depend on how those are turned, so they aren't compared.", "r²SCAN+rVV10": -241.2, "r²SCAN": -257.0, "PBEsol": -249.4, "LDA": -343.6, "one-shot HSE06": -216.7}], "agreement": {"margin": 3.0, "all methods": {"on_each_member's_sign": {"agree": 2, "disagree": 0}, "on_each_pair's_order": {"agree": 1, "disagree": 0}}, "r²SCAN against r²SCAN+rVV10": {"on_each_member's_sign": {"agree": 2, "disagree": 0}, "on_each_pair's_order": {"agree": 1, "disagree": 0}, "mean_difference": -21.3, "mean_absolute_difference_as_percent_of_the_mean_size": 10.5, "mean_absolute_difference_in_changes_between_members_as_percent_of_their_mean_size": 14.6}, "PBEsol against r²SCAN+rVV10": {"on_each_member's_sign": {"agree": 2, "disagree": 0}, "on_each_pair's_order": {"agree": 1, "disagree": 0}, "mean_difference": -8.95, "mean_absolute_difference_as_percent_of_the_mean_size": 4.4, "mean_absolute_difference_in_changes_between_members_as_percent_of_their_mean_size": 2.0}, "LDA against r²SCAN+rVV10": {"on_each_member's_sign": {"agree": 2, "disagree": 0}, "on_each_pair's_order": {"agree": 1, "disagree": 0}, "mean_difference": -81.6, "mean_absolute_difference_as_percent_of_the_mean_size": 40.1, "mean_absolute_difference_in_changes_between_members_as_percent_of_their_mean_size": 55.2}, "one-shot HSE06 against r²SCAN+rVV10": {"on_each_member's_sign": {"agree": 2, "disagree": 0}, "on_each_pair's_order": {"agree": 1, "disagree": 0}, "mean_difference": 13.3, "mean_absolute_difference_as_percent_of_the_mean_size": 6.5, "mean_absolute_difference_in_changes_between_members_as_percent_of_their_mean_size": 29.7}}}, {"quantity": "the film's gap, in eV", "methods_and_checks": [{"for": ["2 × (HF taken up) on each face", "3 × (HF taken up) on each face", "2 × (HCl taken up) on each face", "1 × (NH3 taken up) on each face", "2 × (NH3 taken up) on each face", "2 × (O replaced by NH) on each face"], "about": "Single points, in VASP unless another code is named, on r²SCAN+rVV10 structures that the learned potential PET-MAD searched, at 0 K with static nuclei. One-shot HSE06 is HSE06's energy and levels on r²SCAN+rVV10's orbitals, without self-consistency. The crystals' ionisation energies in HSE06, one-shot or self-consistent, against 9 from photoemission on oxides and GaN: 7% off on average (our mark is 10%), and 3 are too large in size; the changes between them are 71% off (mark 50%), and 24 of 27 go the right way. This missed our marks. A search with twice the effort, from another seed, found a lower form, by over 0.02 J/m², in 3 of 34 films with an ending or moved ions that keep their phase. The largest gain was 0.09 J/m², or 8% of their mean surface energy. The records give the forms so found, but a film with no such start may have missed as much. With hydrogen on the faces, the levels depend on which of several nearly tied arrangements is lowest. In 33 of our first 94 watered films with several forms, those within 0.1 eV of each other differed by over 0.5 eV in the vacuum's step, and by up to 1.9 eV, or 30% of an ionisation energy. One-shot gaps are wider than self-consistent ones by 10% in TiO2, 32% in CeO2, and within 5% of them in our other compounds that had both."}, {"for": ["1 × (O replaced by 2 F) on each face", "2 × (O replaced by 2 F) on each face", "1 × (O replaced by 2 Cl) on each face", "1 × (3 O replaced by 2 N) on each face", "1 × (O added as a peroxide) on each face"], "about": "Single points, in VASP unless another code is named, on r²SCAN+rVV10 structures that the learned potential PET-MAD searched, at 0 K with static nuclei. One-shot HSE06 is HSE06's energy and levels on r²SCAN+rVV10's orbitals, without self-consistency. The crystals' ionisation energies in HSE06, one-shot or self-consistent, against 9 from photoemission on oxides and GaN: 7% off on average (our mark is 10%), and 3 are too large in size; the changes between them are 71% off (mark 50%), and 24 of 27 go the right way. This missed our marks. A search with twice the effort, from another seed, found a lower form, by over 0.02 J/m², in 3 of 34 films with an ending or moved ions that keep their phase. The largest gain was 0.09 J/m², or 8% of their mean surface energy. The records give the forms so found, but a film with no such start may have missed as much. One-shot gaps are wider than self-consistent ones by 10% in TiO2, 32% in CeO2, and within 5% of them in our other compounds that had both."}], "members": [{"member": "2 × (HF taken up) on each face", "r²SCAN+rVV10": 2.25, "one-shot HSE06": 3.34}, {"member": "3 × (HF taken up) on each face", "note": "Some of its molecules are on no cation, and its levels depend on how those are turned, so they aren't compared."}, {"member": "2 × (HCl taken up) on each face", "r²SCAN+rVV10": 1.2, "one-shot HSE06": 2.06}, {"member": "1 × (NH3 taken up) on each face", "r²SCAN+rVV10": 2.16, "one-shot HSE06": 3.23}, {"member": "2 × (NH3 taken up) on each face", "r²SCAN+rVV10": 2.24, "one-shot HSE06": 3.31}, {"member": "1 × (O replaced by 2 F) on each face", "r²SCAN+rVV10": 2.0, "one-shot HSE06": 3.09}, {"member": "2 × (O replaced by 2 F) on each face", "r²SCAN+rVV10": 2.24, "one-shot HSE06": 3.32}, {"member": "1 × (O replaced by 2 Cl) on each face", "r²SCAN+rVV10": 1.35, "one-shot HSE06": 2.25}, {"member": "2 × (O replaced by NH) on each face", "r²SCAN+rVV10": 1.75, "one-shot HSE06": 2.64}, {"member": "1 × (3 O replaced by 2 N) on each face", "r²SCAN+rVV10": 1.1, "one-shot HSE06": 1.92}, {"member": "1 × (O added as a peroxide) on each face", "r²SCAN+rVV10": 0.99, "one-shot HSE06": 2.15}], "agreement": {"margin": 0.05, "one-shot HSE06 against r²SCAN+rVV10": {"on_each_member's_sign": {"agree": 10, "disagree": 0}, "on_each_pair's_order": {"agree": 40, "disagree": 2, "too_close_to_tell": 3}, "mean_difference": 1.0, "mean_absolute_difference_as_percent_of_the_mean_size": 58.0, "mean_absolute_difference_in_changes_between_members_as_percent_of_their_mean_size": 22.8}}}, {"quantity": "the crystal's ionisation energy through the film's faces, as their mean, in eV", "methods_and_checks": [{"for": ["2 × (HF taken up) on each face", "3 × (HF taken up) on each face", "2 × (HCl taken up) on each face", "1 × (NH3 taken up) on each face", "2 × (NH3 taken up) on each face", "2 × (O replaced by NH) on each face"], "about": "Single points, in VASP unless another code is named, on r²SCAN+rVV10 structures that the learned potential PET-MAD searched, at 0 K with static nuclei. One-shot HSE06 is HSE06's energy and levels on r²SCAN+rVV10's orbitals, without self-consistency. The crystals' ionisation energies in HSE06, one-shot or self-consistent, against 9 from photoemission on oxides and GaN: 7% off on average (our mark is 10%), and 3 are too large in size; the changes between them are 71% off (mark 50%), and 24 of 27 go the right way. This missed our marks. A search with twice the effort, from another seed, found a lower form, by over 0.02 J/m², in 3 of 34 films with an ending or moved ions that keep their phase. The largest gain was 0.09 J/m², or 8% of their mean surface energy. The records give the forms so found, but a film with no such start may have missed as much. With hydrogen on the faces, the levels depend on which of several nearly tied arrangements is lowest. In 33 of our first 94 watered films with several forms, those within 0.1 eV of each other differed by over 0.5 eV in the vacuum's step, and by up to 1.9 eV, or 30% of an ionisation energy. One-shot gaps are wider than self-consistent ones by 10% in TiO2, 32% in CeO2, and within 5% of them in our other compounds that had both."}, {"for": ["1 × (O replaced by 2 F) on each face", "2 × (O replaced by 2 F) on each face", "1 × (O replaced by 2 Cl) on each face", "1 × (3 O replaced by 2 N) on each face", "1 × (O added as a peroxide) on each face"], "about": "Single points, in VASP unless another code is named, on r²SCAN+rVV10 structures that the learned potential PET-MAD searched, at 0 K with static nuclei. One-shot HSE06 is HSE06's energy and levels on r²SCAN+rVV10's orbitals, without self-consistency. The crystals' ionisation energies in HSE06, one-shot or self-consistent, against 9 from photoemission on oxides and GaN: 7% off on average (our mark is 10%), and 3 are too large in size; the changes between them are 71% off (mark 50%), and 24 of 27 go the right way. This missed our marks. A search with twice the effort, from another seed, found a lower form, by over 0.02 J/m², in 3 of 34 films with an ending or moved ions that keep their phase. The largest gain was 0.09 J/m², or 8% of their mean surface energy. The records give the forms so found, but a film with no such start may have missed as much. One-shot gaps are wider than self-consistent ones by 10% in TiO2, 32% in CeO2, and within 5% of them in our other compounds that had both."}], "members": [{"member": "2 × (HF taken up) on each face", "r²SCAN+rVV10": 8.44, "one-shot HSE06": 9.31}, {"member": "3 × (HF taken up) on each face", "note": "Some of its molecules are on no cation, and its levels depend on how those are turned, so they aren't compared."}, {"member": "2 × (HCl taken up) on each face", "r²SCAN+rVV10": 8.34, "one-shot HSE06": 9.21}, {"member": "1 × (NH3 taken up) on each face", "r²SCAN+rVV10": 6.29, "one-shot HSE06": 7.16}, {"member": "2 × (NH3 taken up) on each face", "r²SCAN+rVV10": 4.88, "one-shot HSE06": 5.75}, {"member": "1 × (O replaced by 2 F) on each face", "r²SCAN+rVV10": 9.1, "one-shot HSE06": 9.97}, {"member": "2 × (O replaced by 2 F) on each face", "r²SCAN+rVV10": 9.81, "one-shot HSE06": 10.68}, {"member": "1 × (O replaced by 2 Cl) on each face", "r²SCAN+rVV10": 8.72, "one-shot HSE06": 9.59}, {"member": "2 × (O replaced by NH) on each face", "r²SCAN+rVV10": 6.69, "one-shot HSE06": 7.56}, {"member": "1 × (3 O replaced by 2 N) on each face", "r²SCAN+rVV10": 6.94, "one-shot HSE06": 7.81}, {"member": "1 × (O added as a peroxide) on each face", "r²SCAN+rVV10": 9.14, "one-shot HSE06": 10.0}], "agreement": {"margin": 0.05, "one-shot HSE06 against r²SCAN+rVV10": {"on_each_member's_sign": {"agree": 10, "disagree": 0}, "on_each_pair's_order": {"agree": 44, "disagree": 0, "too_close_to_tell": 1}, "mean_difference": 0.869, "mean_absolute_difference_as_percent_of_the_mean_size": 11.1, "mean_absolute_difference_in_changes_between_members_as_percent_of_their_mean_size": 0.1}}}, {"quantity": "the energy of the change from the bare film, against free HF at 0 K, in eV for each (HF taken up)", "methods_and_checks": ["Single points, in VASP unless another code is named, on r²SCAN+rVV10 structures that the learned potential PET-MAD searched, at 0 K with static nuclei. One-shot HSE06 is HSE06's energy and levels on r²SCAN+rVV10's orbitals, without self-consistency. It hasn't been checked against measurements. A search with twice the effort, from another seed, found a lower form, by over 0.02 J/m², in 3 of 34 films with an ending or moved ions that keep their phase. The largest gain was 0.09 J/m², or 8% of their mean surface energy. The records give the forms so found, but a film with no such start may have missed as much."], "members": [{"member": "2 × (HF taken up) on each face", "r²SCAN+rVV10": -2.092, "r²SCAN": -1.955, "PBEsol": -1.728, "LDA": -2.137, "one-shot HSE06": -1.765}, {"member": "3 × (HF taken up) on each face", "note": "Some of its molecules are on no cation, and its levels depend on how those are turned, so they aren't compared.", "r²SCAN+rVV10": -1.546, "r²SCAN": -1.432, "PBEsol": -1.3, "LDA": -1.659, "one-shot HSE06": -1.283}], "agreement": {"margin": 0.03, "all methods": {"on_each_member's_sign": {"agree": 2, "disagree": 0}, "on_each_pair's_order": {"agree": 1, "disagree": 0}}, "r²SCAN against r²SCAN+rVV10": {"on_each_member's_sign": {"agree": 2, "disagree": 0}, "on_each_pair's_order": {"agree": 1, "disagree": 0}, "mean_difference": 0.126, "mean_absolute_difference_as_percent_of_the_mean_size": 6.9, "mean_absolute_difference_in_changes_between_members_as_percent_of_their_mean_size": 4.2}, "PBEsol against r²SCAN+rVV10": {"on_each_member's_sign": {"agree": 2, "disagree": 0}, "on_each_pair's_order": {"agree": 1, "disagree": 0}, "mean_difference": 0.305, "mean_absolute_difference_as_percent_of_the_mean_size": 16.8, "mean_absolute_difference_in_changes_between_members_as_percent_of_their_mean_size": 21.6}, "LDA against r²SCAN+rVV10": {"on_each_member's_sign": {"agree": 2, "disagree": 0}, "on_each_pair's_order": {"agree": 1, "disagree": 0}, "mean_difference": -0.079, "mean_absolute_difference_as_percent_of_the_mean_size": 4.3, "mean_absolute_difference_in_changes_between_members_as_percent_of_their_mean_size": 12.5}, "one-shot HSE06 against r²SCAN+rVV10": {"on_each_member's_sign": {"agree": 2, "disagree": 0}, "on_each_pair's_order": {"agree": 1, "disagree": 0}, "mean_difference": 0.295, "mean_absolute_difference_as_percent_of_the_mean_size": 16.2, "mean_absolute_difference_in_changes_between_members_as_percent_of_their_mean_size": 11.7}}}, {"quantity": "the mean surface stress, in N/m", "methods_and_checks": ["Single points, in VASP unless another code is named, on r²SCAN+rVV10 structures that the learned potential PET-MAD searched, at 0 K with static nuclei. One-shot HSE06 is HSE06's energy and levels on r²SCAN+rVV10's orbitals, without self-consistency. It hasn't been checked against measurements. A search with twice the effort, from another seed, found a lower form, by over 0.02 J/m², in 3 of 34 films with an ending or moved ions that keep their phase. The largest gain was 0.09 J/m², or 8% of their mean surface energy. The records give the forms so found, but a film with no such start may have missed as much."], "members": [{"member": "2 × (HF taken up) on each face", "r²SCAN+rVV10": 0.4}, {"member": "3 × (HF taken up) on each face", "note": "Some of its molecules are on no cation, and its levels depend on how those are turned, so they aren't compared.", "r²SCAN+rVV10": -0.12}, {"member": "2 × (HCl taken up) on each face", "r²SCAN+rVV10": -1.97}, {"member": "1 × (NH3 taken up) on each face", "r²SCAN+rVV10": 1.59}, {"member": "2 × (NH3 taken up) on each face", "r²SCAN+rVV10": 0.4}, {"member": "1 × (O replaced by 2 F) on each face", "r²SCAN+rVV10": 0.79}, {"member": "2 × (O replaced by 2 F) on each face", "r²SCAN+rVV10": -0.57}, {"member": "1 × (O replaced by 2 Cl) on each face", "r²SCAN+rVV10": -1.02}, {"member": "2 × (O replaced by NH) on each face", "r²SCAN+rVV10": 1.1}, {"member": "1 × (3 O replaced by 2 N) on each face", "r²SCAN+rVV10": -0.98}, {"member": "1 × (O added as a peroxide) on each face", "r²SCAN+rVV10": 1.1}]}, {"quantity": "the mean surface energy of its two faces, against free NH3 at 0 K, in J/m²", "methods_and_checks": ["Single points, in VASP unless another code is named, on r²SCAN+rVV10 structures that the learned potential PET-MAD searched, at 0 K with static nuclei. One-shot HSE06 is HSE06's energy and levels on r²SCAN+rVV10's orbitals, without self-consistency. r²SCAN+rVV10's adsorption energies of water, with no vibrations, against 10 heats measured on oxides' powders: 39% off on average (our mark is 25%), and 10 are too large in size; the changes between them are 59% off (mark 50%), and 26 of 33 go the right way. This missed our marks. r²SCAN+rVV10's adsorption energies of water and ammonia, with no vibrations, against 6 from thermal desorption off single faces of TiO2 and MgO: 24% off on average (our mark is 25%), and 5 are too large in size; the changes between them are 40% off (mark 50%), and 6 of 6 go the right way. This met our marks. r²SCAN+rVV10's surface energies with water, against 7 measured on powders: 62% off on average (our mark is 25%), and 0 are too large in size; the changes between them are 92% off (mark 50%), and 13 of 17 go the right way. This missed our marks. A search with twice the effort, from another seed, found a lower form, by over 0.02 J/m², in 3 of 34 films with an ending or moved ions that keep their phase. The largest gain was 0.09 J/m², or 8% of their mean surface energy. The records give the forms so found, but a film with no such start may have missed as much."], "members": [{"member": "1 × (NH3 taken up) on each face", "r²SCAN+rVV10": 0.702, "r²SCAN": 0.572, "PBEsol": 0.393, "LDA": 0.417, "one-shot HSE06": 0.545}, {"member": "2 × (NH3 taken up) on each face", "r²SCAN+rVV10": 0.073, "r²SCAN": 0.054, "PBEsol": -0.119, "LDA": -0.347, "one-shot HSE06": 0.143}], "agreement": {"margin": 0.02, "all methods": {"on_each_member's_sign": {"agree": 1, "disagree": 1}, "on_each_pair's_order": {"agree": 1, "disagree": 0}}, "r²SCAN against r²SCAN+rVV10": {"on_each_member's_sign": {"agree": 2, "disagree": 0}, "on_each_pair's_order": {"agree": 1, "disagree": 0}, "mean_difference": -0.0745, "mean_absolute_difference_as_percent_of_the_mean_size": 19.2, "mean_absolute_difference_in_changes_between_members_as_percent_of_their_mean_size": 17.6}, "PBEsol against r²SCAN+rVV10": {"on_each_member's_sign": {"agree": 1, "disagree": 1}, "on_each_pair's_order": {"agree": 1, "disagree": 0}, "mean_difference": -0.25, "mean_absolute_difference_as_percent_of_the_mean_size": 64.6, "mean_absolute_difference_in_changes_between_members_as_percent_of_their_mean_size": 18.6}, "LDA against r²SCAN+rVV10": {"on_each_member's_sign": {"agree": 1, "disagree": 1}, "on_each_pair's_order": {"agree": 1, "disagree": 0}, "mean_difference": -0.352, "mean_absolute_difference_as_percent_of_the_mean_size": 91.0, "mean_absolute_difference_in_changes_between_members_as_percent_of_their_mean_size": 21.5}, "one-shot HSE06 against r²SCAN+rVV10": {"on_each_member's_sign": {"agree": 2, "disagree": 0}, "on_each_pair's_order": {"agree": 1, "disagree": 0}, "mean_difference": -0.0435, "mean_absolute_difference_as_percent_of_the_mean_size": 29.3, "mean_absolute_difference_in_changes_between_members_as_percent_of_their_mean_size": 36.1}}}, {"quantity": "the film's energy over the compound's usual crystal, against free NH3 at 0 K, in meV per cation", "methods_and_checks": ["Single points, in VASP unless another code is named, on r²SCAN+rVV10 structures that the learned potential PET-MAD searched, at 0 K with static nuclei. One-shot HSE06 is HSE06's energy and levels on r²SCAN+rVV10's orbitals, without self-consistency. r²SCAN+rVV10's adsorption energies of water, with no vibrations, against 10 heats measured on oxides' powders: 39% off on average (our mark is 25%), and 10 are too large in size; the changes between them are 59% off (mark 50%), and 26 of 33 go the right way. This missed our marks. r²SCAN+rVV10's adsorption energies of water and ammonia, with no vibrations, against 6 from thermal desorption off single faces of TiO2 and MgO: 24% off on average (our mark is 25%), and 5 are too large in size; the changes between them are 40% off (mark 50%), and 6 of 6 go the right way. This met our marks. r²SCAN+rVV10's surface energies with water, against 7 measured on powders: 62% off on average (our mark is 25%), and 0 are too large in size; the changes between them are 92% off (mark 50%), and 13 of 17 go the right way. This missed our marks. A search with twice the effort, from another seed, found a lower form, by over 0.02 J/m², in 3 of 34 films with an ending or moved ions that keep their phase. The largest gain was 0.09 J/m², or 8% of their mean surface energy. The records give the forms so found, but a film with no such start may have missed as much."], "members": [{"member": "1 × (NH3 taken up) on each face", "r²SCAN+rVV10": 221.8, "r²SCAN": 180.8, "PBEsol": 124.3, "LDA": 131.8, "one-shot HSE06": 172.4}, {"member": "2 × (NH3 taken up) on each face", "r²SCAN+rVV10": 23.0, "r²SCAN": 17.1, "PBEsol": -37.5, "LDA": -109.9, "one-shot HSE06": 45.1}], "agreement": {"margin": 3.0, "all methods": {"on_each_member's_sign": {"agree": 1, "disagree": 1}, "on_each_pair's_order": {"agree": 1, "disagree": 0}}, "r²SCAN against r²SCAN+rVV10": {"on_each_member's_sign": {"agree": 2, "disagree": 0}, "on_each_pair's_order": {"agree": 1, "disagree": 0}, "mean_difference": -23.4, "mean_absolute_difference_as_percent_of_the_mean_size": 19.2, "mean_absolute_difference_in_changes_between_members_as_percent_of_their_mean_size": 17.7}, "PBEsol against r²SCAN+rVV10": {"on_each_member's_sign": {"agree": 1, "disagree": 1}, "on_each_pair's_order": {"agree": 1, "disagree": 0}, "mean_difference": -79.0, "mean_absolute_difference_as_percent_of_the_mean_size": 64.5, "mean_absolute_difference_in_changes_between_members_as_percent_of_their_mean_size": 18.6}, "LDA against r²SCAN+rVV10": {"on_each_member's_sign": {"agree": 1, "disagree": 1}, "on_each_pair's_order": {"agree": 1, "disagree": 0}, "mean_difference": -111.0, "mean_absolute_difference_as_percent_of_the_mean_size": 91.1, "mean_absolute_difference_in_changes_between_members_as_percent_of_their_mean_size": 21.6}, "one-shot HSE06 against r²SCAN+rVV10": {"on_each_member's_sign": {"agree": 2, "disagree": 0}, "on_each_pair's_order": {"agree": 1, "disagree": 0}, "mean_difference": -13.7, "mean_absolute_difference_as_percent_of_the_mean_size": 29.2, "mean_absolute_difference_in_changes_between_members_as_percent_of_their_mean_size": 36.0}}}, {"quantity": "the energy of the change from the bare film, against free NH3 at 0 K, in eV for each (NH3 taken up)", "methods_and_checks": ["Single points, in VASP unless another code is named, on r²SCAN+rVV10 structures that the learned potential PET-MAD searched, at 0 K with static nuclei. One-shot HSE06 is HSE06's energy and levels on r²SCAN+rVV10's orbitals, without self-consistency. r²SCAN+rVV10's adsorption energies of water, with no vibrations, against 10 heats measured on oxides' powders: 39% off on average (our mark is 25%), and 10 are too large in size; the changes between them are 59% off (mark 50%), and 26 of 33 go the right way. This missed our marks. r²SCAN+rVV10's adsorption energies of water and ammonia, with no vibrations, against 6 from thermal desorption off single faces of TiO2 and MgO: 24% off on average (our mark is 25%), and 5 are too large in size; the changes between them are 40% off (mark 50%), and 6 of 6 go the right way. This met our marks. r²SCAN+rVV10's surface energies with water, against 7 measured on powders: 62% off on average (our mark is 25%), and 0 are too large in size; the changes between them are 92% off (mark 50%), and 13 of 17 go the right way. This missed our marks. A search with twice the effort, from another seed, found a lower form, by over 0.02 J/m², in 3 of 34 films with an ending or moved ions that keep their phase. The largest gain was 0.09 J/m², or 8% of their mean surface energy. The records give the forms so found, but a film with no such start may have missed as much."], "members": [{"member": "1 × (NH3 taken up) on each face", "r²SCAN+rVV10": -1.859, "r²SCAN": -1.671, "PBEsol": -1.658, "LDA": -2.124, "one-shot HSE06": -1.514}, {"member": "2 × (NH3 taken up) on each face", "r²SCAN+rVV10": -1.526, "r²SCAN": -1.326, "PBEsol": -1.315, "LDA": -1.787, "one-shot HSE06": -1.139}], "agreement": {"margin": 0.03, "all methods": {"on_each_member's_sign": {"agree": 2, "disagree": 0}, "on_each_pair's_order": {"agree": 1, "disagree": 0}}, "r²SCAN against r²SCAN+rVV10": {"on_each_member's_sign": {"agree": 2, "disagree": 0}, "on_each_pair's_order": {"agree": 1, "disagree": 0}, "mean_difference": 0.194, "mean_absolute_difference_as_percent_of_the_mean_size": 11.5, "mean_absolute_difference_in_changes_between_members_as_percent_of_their_mean_size": 3.6}, "PBEsol against r²SCAN+rVV10": {"on_each_member's_sign": {"agree": 2, "disagree": 0}, "on_each_pair's_order": {"agree": 1, "disagree": 0}, "mean_difference": 0.206, "mean_absolute_difference_as_percent_of_the_mean_size": 12.2, "mean_absolute_difference_in_changes_between_members_as_percent_of_their_mean_size": 3.0}, "LDA against r²SCAN+rVV10": {"on_each_member's_sign": {"agree": 2, "disagree": 0}, "on_each_pair's_order": {"agree": 1, "disagree": 0}, "mean_difference": -0.263, "mean_absolute_difference_as_percent_of_the_mean_size": 15.5, "mean_absolute_difference_in_changes_between_members_as_percent_of_their_mean_size": 1.2}, "one-shot HSE06 against r²SCAN+rVV10": {"on_each_member's_sign": {"agree": 2, "disagree": 0}, "on_each_pair's_order": {"agree": 1, "disagree": 0}, "mean_difference": 0.366, "mean_absolute_difference_as_percent_of_the_mean_size": 21.6, "mean_absolute_difference_in_changes_between_members_as_percent_of_their_mean_size": 12.6}}}, {"quantity": "the mean surface energy of its two faces, against free HF and H2O at 0 K, in J/m²", "methods_and_checks": ["Single points, in VASP unless another code is named, on r²SCAN+rVV10 structures that the learned potential PET-MAD searched, at 0 K with static nuclei. One-shot HSE06 is HSE06's energy and levels on r²SCAN+rVV10's orbitals, without self-consistency. It hasn't been checked against measurements. A search with twice the effort, from another seed, found a lower form, by over 0.02 J/m², in 3 of 34 films with an ending or moved ions that keep their phase. The largest gain was 0.09 J/m², or 8% of their mean surface energy. The records give the forms so found, but a film with no such start may have missed as much."], "members": [{"member": "1 × (O replaced by 2 F) on each face", "r²SCAN+rVV10": 0.852, "r²SCAN": 0.667, "PBEsol": 0.627, "LDA": 0.745, "one-shot HSE06": 0.653}, {"member": "2 × (O replaced by 2 F) on each face", "r²SCAN+rVV10": -0.179, "r²SCAN": -0.312, "PBEsol": -0.197, "LDA": -0.242, "one-shot HSE06": -0.219}], "agreement": {"margin": 0.02, "all methods": {"on_each_member's_sign": {"agree": 2, "disagree": 0}, "on_each_pair's_order": {"agree": 1, "disagree": 0}}, "r²SCAN against r²SCAN+rVV10": {"on_each_member's_sign": {"agree": 2, "disagree": 0}, "on_each_pair's_order": {"agree": 1, "disagree": 0}, "mean_difference": -0.159, "mean_absolute_difference_as_percent_of_the_mean_size": 30.8, "mean_absolute_difference_in_changes_between_members_as_percent_of_their_mean_size": 5.0}, "PBEsol against r²SCAN+rVV10": {"on_each_member's_sign": {"agree": 2, "disagree": 0}, "on_each_pair's_order": {"agree": 1, "disagree": 0}, "mean_difference": -0.121, "mean_absolute_difference_as_percent_of_the_mean_size": 23.6, "mean_absolute_difference_in_changes_between_members_as_percent_of_their_mean_size": 20.1}, "LDA against r²SCAN+rVV10": {"on_each_member's_sign": {"agree": 2, "disagree": 0}, "on_each_pair's_order": {"agree": 1, "disagree": 0}, "mean_difference": -0.085, "mean_absolute_difference_as_percent_of_the_mean_size": 16.5, "mean_absolute_difference_in_changes_between_members_as_percent_of_their_mean_size": 4.3}, "one-shot HSE06 against r²SCAN+rVV10": {"on_each_member's_sign": {"agree": 2, "disagree": 0}, "on_each_pair's_order": {"agree": 1, "disagree": 0}, "mean_difference": -0.119, "mean_absolute_difference_as_percent_of_the_mean_size": 23.2, "mean_absolute_difference_in_changes_between_members_as_percent_of_their_mean_size": 15.4}}}, {"quantity": "the film's energy over the compound's usual crystal, against free HF and H2O at 0 K, in meV per cation", "methods_and_checks": ["Single points, in VASP unless another code is named, on r²SCAN+rVV10 structures that the learned potential PET-MAD searched, at 0 K with static nuclei. One-shot HSE06 is HSE06's energy and levels on r²SCAN+rVV10's orbitals, without self-consistency. It hasn't been checked against measurements. A search with twice the effort, from another seed, found a lower form, by over 0.02 J/m², in 3 of 34 films with an ending or moved ions that keep their phase. The largest gain was 0.09 J/m², or 8% of their mean surface energy. The records give the forms so found, but a film with no such start may have missed as much."], "members": [{"member": "1 × (O replaced by 2 F) on each face", "r²SCAN+rVV10": 269.5, "r²SCAN": 211.0, "PBEsol": 198.2, "LDA": 235.5, "one-shot HSE06": 206.3}, {"member": "2 × (O replaced by 2 F) on each face", "r²SCAN+rVV10": -56.5, "r²SCAN": -98.6, "PBEsol": -62.3, "LDA": -76.5, "one-shot HSE06": -69.4}], "agreement": {"margin": 3.0, "all methods": {"on_each_member's_sign": {"agree": 2, "disagree": 0}, "on_each_pair's_order": {"agree": 1, "disagree": 0}}, "r²SCAN against r²SCAN+rVV10": {"on_each_member's_sign": {"agree": 2, "disagree": 0}, "on_each_pair's_order": {"agree": 1, "disagree": 0}, "mean_difference": -50.3, "mean_absolute_difference_as_percent_of_the_mean_size": 30.9, "mean_absolute_difference_in_changes_between_members_as_percent_of_their_mean_size": 5.0}, "PBEsol against r²SCAN+rVV10": {"on_each_member's_sign": {"agree": 2, "disagree": 0}, "on_each_pair's_order": {"agree": 1, "disagree": 0}, "mean_difference": -38.6, "mean_absolute_difference_as_percent_of_the_mean_size": 23.7, "mean_absolute_difference_in_changes_between_members_as_percent_of_their_mean_size": 20.1}, "LDA against r²SCAN+rVV10": {"on_each_member's_sign": {"agree": 2, "disagree": 0}, "on_each_pair's_order": {"agree": 1, "disagree": 0}, "mean_difference": -27.0, "mean_absolute_difference_as_percent_of_the_mean_size": 16.6, "mean_absolute_difference_in_changes_between_members_as_percent_of_their_mean_size": 4.3}, "one-shot HSE06 against r²SCAN+rVV10": {"on_each_member's_sign": {"agree": 2, "disagree": 0}, "on_each_pair's_order": {"agree": 1, "disagree": 0}, "mean_difference": -38.0, "mean_absolute_difference_as_percent_of_the_mean_size": 23.3, "mean_absolute_difference_in_changes_between_members_as_percent_of_their_mean_size": 15.4}}}, {"quantity": "the energy of the change from the bare film, against free HF and H2O at 0 K, in eV for each (O replaced by 2 F)", "methods_and_checks": ["Single points, in VASP unless another code is named, on r²SCAN+rVV10 structures that the learned potential PET-MAD searched, at 0 K with static nuclei. One-shot HSE06 is HSE06's energy and levels on r²SCAN+rVV10's orbitals, without self-consistency. It hasn't been checked against measurements. A search with twice the effort, from another seed, found a lower form, by over 0.02 J/m², in 3 of 34 films with an ending or moved ions that keep their phase. The largest gain was 0.09 J/m², or 8% of their mean surface energy. The records give the forms so found, but a film with no such start may have missed as much."], "members": [{"member": "1 × (O replaced by 2 F) on each face", "r²SCAN+rVV10": -1.574, "r²SCAN": -1.49, "PBEsol": -1.215, "LDA": -1.502, "one-shot HSE06": -1.311}, {"member": "2 × (O replaced by 2 F) on each face", "r²SCAN+rVV10": -1.765, "r²SCAN": -1.674, "PBEsol": -1.389, "LDA": -1.687, "one-shot HSE06": -1.483}], "agreement": {"margin": 0.03, "all methods": {"on_each_member's_sign": {"agree": 2, "disagree": 0}, "on_each_pair's_order": {"agree": 1, "disagree": 0}}, "r²SCAN against r²SCAN+rVV10": {"on_each_member's_sign": {"agree": 2, "disagree": 0}, "on_each_pair's_order": {"agree": 1, "disagree": 0}, "mean_difference": 0.0875, "mean_absolute_difference_as_percent_of_the_mean_size": 5.2, "mean_absolute_difference_in_changes_between_members_as_percent_of_their_mean_size": 3.7}, "PBEsol against r²SCAN+rVV10": {"on_each_member's_sign": {"agree": 2, "disagree": 0}, "on_each_pair's_order": {"agree": 1, "disagree": 0}, "mean_difference": 0.367, "mean_absolute_difference_as_percent_of_the_mean_size": 22.0, "mean_absolute_difference_in_changes_between_members_as_percent_of_their_mean_size": 8.9}, "LDA against r²SCAN+rVV10": {"on_each_member's_sign": {"agree": 2, "disagree": 0}, "on_each_pair's_order": {"agree": 1, "disagree": 0}, "mean_difference": 0.075, "mean_absolute_difference_as_percent_of_the_mean_size": 4.5, "mean_absolute_difference_in_changes_between_members_as_percent_of_their_mean_size": 3.1}, "one-shot HSE06 against r²SCAN+rVV10": {"on_each_member's_sign": {"agree": 2, "disagree": 0}, "on_each_pair's_order": {"agree": 1, "disagree": 0}, "mean_difference": 0.272, "mean_absolute_difference_as_percent_of_the_mean_size": 16.3, "mean_absolute_difference_in_changes_between_members_as_percent_of_their_mean_size": 9.9}}}, {"quantity": "the mean surface energy of its two faces, against free NH3 and H2O at 0 K, in J/m²", "methods_and_checks": ["Single points, in VASP unless another code is named, on r²SCAN+rVV10 structures that the learned potential PET-MAD searched, at 0 K with static nuclei. One-shot HSE06 is HSE06's energy and levels on r²SCAN+rVV10's orbitals, without self-consistency. It hasn't been checked against measurements. A search with twice the effort, from another seed, found a lower form, by over 0.02 J/m², in 3 of 34 films with an ending or moved ions that keep their phase. The largest gain was 0.09 J/m², or 8% of their mean surface energy. The records give the forms so found, but a film with no such start may have missed as much."], "members": [{"member": "2 × (O replaced by NH) on each face", "r²SCAN+rVV10": 2.088, "r²SCAN": 1.903, "PBEsol": 1.565, "LDA": 1.766, "one-shot HSE06": 1.695}, {"member": "1 × (3 O replaced by 2 N) on each face", "r²SCAN+rVV10": 3.868, "r²SCAN": 3.605, "PBEsol": 3.149, "LDA": 3.569, "one-shot HSE06": 3.265}], "agreement": {"margin": 0.02, "all methods": {"on_each_member's_sign": {"agree": 2, "disagree": 0}, "on_each_pair's_order": {"agree": 1, "disagree": 0}}, "r²SCAN against r²SCAN+rVV10": {"on_each_member's_sign": {"agree": 2, "disagree": 0}, "on_each_pair's_order": {"agree": 1, "disagree": 0}, "mean_difference": -0.224, "mean_absolute_difference_as_percent_of_the_mean_size": 7.5, "mean_absolute_difference_in_changes_between_members_as_percent_of_their_mean_size": 4.4}, "PBEsol against r²SCAN+rVV10": {"on_each_member's_sign": {"agree": 2, "disagree": 0}, "on_each_pair's_order": {"agree": 1, "disagree": 0}, "mean_difference": -0.621, "mean_absolute_difference_as_percent_of_the_mean_size": 20.9, "mean_absolute_difference_in_changes_between_members_as_percent_of_their_mean_size": 11.0}, "LDA against r²SCAN+rVV10": {"on_each_member's_sign": {"agree": 2, "disagree": 0}, "on_each_pair's_order": {"agree": 1, "disagree": 0}, "mean_difference": -0.31, "mean_absolute_difference_as_percent_of_the_mean_size": 10.4, "mean_absolute_difference_in_changes_between_members_as_percent_of_their_mean_size": 1.3}, "one-shot HSE06 against r²SCAN+rVV10": {"on_each_member's_sign": {"agree": 2, "disagree": 0}, "on_each_pair's_order": {"agree": 1, "disagree": 0}, "mean_difference": -0.498, "mean_absolute_difference_as_percent_of_the_mean_size": 16.7, "mean_absolute_difference_in_changes_between_members_as_percent_of_their_mean_size": 11.8}}}, {"quantity": "the film's energy over the compound's usual crystal, against free NH3 and H2O at 0 K, in meV per cation", "methods_and_checks": ["Single points, in VASP unless another code is named, on r²SCAN+rVV10 structures that the learned potential PET-MAD searched, at 0 K with static nuclei. One-shot HSE06 is HSE06's energy and levels on r²SCAN+rVV10's orbitals, without self-consistency. It hasn't been checked against measurements. A search with twice the effort, from another seed, found a lower form, by over 0.02 J/m², in 3 of 34 films with an ending or moved ions that keep their phase. The largest gain was 0.09 J/m², or 8% of their mean surface energy. The records give the forms so found, but a film with no such start may have missed as much."], "members": [{"member": "2 × (O replaced by NH) on each face", "r²SCAN+rVV10": 660.2, "r²SCAN": 601.7, "PBEsol": 494.9, "LDA": 558.4, "one-shot HSE06": 535.7}, {"member": "1 × (3 O replaced by 2 N) on each face", "r²SCAN+rVV10": 1222.8, "r²SCAN": 1139.8, "PBEsol": 995.7, "LDA": 1128.3, "one-shot HSE06": 1032.3}], "agreement": {"margin": 3.0, "all methods": {"on_each_member's_sign": {"agree": 2, "disagree": 0}, "on_each_pair's_order": {"agree": 1, "disagree": 0}}, "r²SCAN against r²SCAN+rVV10": {"on_each_member's_sign": {"agree": 2, "disagree": 0}, "on_each_pair's_order": {"agree": 1, "disagree": 0}, "mean_difference": -70.8, "mean_absolute_difference_as_percent_of_the_mean_size": 7.5, "mean_absolute_difference_in_changes_between_members_as_percent_of_their_mean_size": 4.4}, "PBEsol against r²SCAN+rVV10": {"on_each_member's_sign": {"agree": 2, "disagree": 0}, "on_each_pair's_order": {"agree": 1, "disagree": 0}, "mean_difference": -196.0, "mean_absolute_difference_as_percent_of_the_mean_size": 20.8, "mean_absolute_difference_in_changes_between_members_as_percent_of_their_mean_size": 11.0}, "LDA against r²SCAN+rVV10": {"on_each_member's_sign": {"agree": 2, "disagree": 0}, "on_each_pair's_order": {"agree": 1, "disagree": 0}, "mean_difference": -98.2, "mean_absolute_difference_as_percent_of_the_mean_size": 10.4, "mean_absolute_difference_in_changes_between_members_as_percent_of_their_mean_size": 1.3}, "one-shot HSE06 against r²SCAN+rVV10": {"on_each_member's_sign": {"agree": 2, "disagree": 0}, "on_each_pair's_order": {"agree": 1, "disagree": 0}, "mean_difference": -158.0, "mean_absolute_difference_as_percent_of_the_mean_size": 16.7, "mean_absolute_difference_in_changes_between_members_as_percent_of_their_mean_size": 11.7}}}]}